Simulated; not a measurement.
{"material": "amorphous Ag₁₅Ge₉Te₅₆S₂₀", "nominal_atomic_percent": {"Ag": 15.0, "Ge": 9.0, "S": 20.0, "Te": 56.0}, "how_its_cells_were_made": "The learned potential PET-MAD-S 1.6 cooled 6 melts of about 100 atoms (starting temperature 1100 to 1300 K) at 12 to 14 K/ps, under 1 GPa and with its pressure corrected to DFT's, to 45% of their starting temperature, and then to 300 K in a few ps. VASP, in r²SCAN+rVV10 without spin, then relaxed each glass's atoms and volume at 0 K. The melts were cooled under a load, which was chosen to bring six trial glasses near their measured densities. So fast a quench leaves more disorder than a real glass has, and the composition may really crystallise or unmix.", "cell": "Number 2 of 6. One cell's values scatter about the glass's.", "atoms_in_the_cell": {"Ag": 16, "Ge": 9, "S": 20, "Te": 57}, "structure": {"method": "A learned potential's quench, last relaxed in r²SCAN+rVV10 by our DFT code.", "cubic_cell_side_angstrom": 14.422, "positions_angstrom": {"Ag": [[5.12, 2.68, 3.82], [6.91, 2.11, 12.13], [12.25, 3.89, 1.71], [6.61, 0.34, 1.49], [4.14, 12.59, 4.99], [6.72, 7.93, 11.87], [10.72, 8.88, 8.27], [11.86, 13.97, 1.0], [12.3, 11.46, 12.27], [1.5, 13.43, 10.64], [4.67, 8.65, 13.8], [1.22, 6.52, 0.37], [1.41, 2.61, 13.64], [7.9, 9.81, 9.7], [9.48, 5.54, 13.43], [9.03, 13.2, 1.59]], "Ge": [[5.06, 13.29, 12.16], [0.44, 5.71, 4.87], [4.17, 11.17, 10.27], [0.69, 8.87, 6.55], [0.09, 6.54, 8.22], [12.37, 7.2, 10.94], [10.07, 9.33, 3.96], [9.39, 3.92, 9.79], [7.21, 10.16, 6.33]], "S": [[3.26, 0.18, 12.28], [2.27, 11.43, 9.32], [10.62, 4.07, 11.6], [0.45, 4.74, 6.92], [1.26, 7.82, 4.65], [10.74, 11.1, 7.34], [8.02, 3.48, 2.06], [0.76, 11.02, 6.32], [14.03, 5.77, 10.26], [13.13, 7.91, 7.1], [5.56, 12.93, 9.99], [4.29, 11.2, 12.56], [6.73, 14.22, 13.21], [1.87, 7.88, 8.21], [10.53, 7.0, 9.78], [5.06, 13.04, 2.67], [13.45, 1.49, 4.61], [7.6, 7.97, 6.62], [11.92, 6.89, 13.14], [10.71, 8.4, 1.98]], "Te": [[7.29, 8.71, 0.38], [13.06, 11.41, 1.99], [4.47, 2.13, 1.18], [8.44, 11.64, 12.42], [7.09, 0.79, 4.7], [3.52, 4.0, 7.46], [7.32, 5.53, 9.7], [6.91, 4.93, 12.53], [10.82, 4.79, 7.77], [13.76, 0.47, 13.57], [11.79, 11.38, 4.51], [9.3, 9.06, 11.87], [5.25, 4.73, 0.78], [9.07, 1.6, 0.84], [1.68, 11.53, 3.9], [9.81, 7.32, 5.75], [2.97, 12.94, 1.45], [4.8, 8.57, 3.45], [8.53, 1.46, 9.86], [4.01, 7.2, 11.51], [4.68, 10.42, 6.7], [0.22, 9.07, 14.18], [12.39, 5.56, 4.06], [10.12, 2.87, 5.89], [2.27, 4.67, 3.28], [8.52, 11.82, 7.94], [6.12, 3.11, 8.24], [6.14, 0.22, 7.18], [3.1, 5.03, 13.38], [0.42, 12.44, 13.11], [4.21, 6.44, 5.31], [3.31, 14.3, 7.07], [4.3, 1.86, 10.73], [13.21, 9.61, 10.42], [1.27, 9.27, 11.67], [10.72, 0.66, 7.4], [0.6, 2.79, 1.86], [6.9, 11.5, 0.41], [5.28, 8.98, 9.35], [12.64, 2.7, 10.38], [9.28, 13.15, 4.39], [2.86, 2.09, 5.45], [12.93, 8.19, 2.9], [11.27, 1.47, 2.78], [0.41, 1.12, 9.19], [11.3, 0.64, 11.69], [7.73, 10.77, 3.79], [9.58, 5.33, 1.78], [13.19, 14.2, 6.23], [1.15, 0.06, 3.08], [7.16, 7.04, 2.78], [10.84, 11.55, 0.15], [2.72, 8.71, 1.32], [6.47, 4.91, 4.87], [1.77, 3.02, 10.87], [13.46, 5.09, 13.89], [11.58, 12.99, 9.99]]}}, "density": {"method": "The volume that VASP's r²SCAN+rVV10 gave after the learned potential's quench.", "known_error": "It was about 4% under the measured density in 32 chalcogenide glasses and films.", "g_per_cm3": 5.7}, "thermal_conductivity": {"method": "Calculated by the harmonic theory of Allen and Feldman, in r²SCAN+rVV10 without spin, by our plane-wave PAW DFT code. That relaxed the cell's atoms again at its volume, to 0.003 eV/Å, and found its force constants by perturbation theory, at 420 eV and Γ. They were interpolated to 4×4×4 wavevectors. The long-ranged forces of the Born charges are left out in this cell, where the filled and empty levels at that k-point, which may be a defect's, lie within 0.5 eV, and the levels there are smeared by 0.05 eV. A mode's diffusivity sums its couplings to the others by the heat flux, and we gave that sum's delta function a Gaussian's standard deviation of 0.32 meV, which is four spacings of the lower half of the modes. The modes have Bose–Einstein statistics, and the structure is frozen at every temperature. Anharmonicity, the long free paths of sound waves, any electrons' heat and a film's interfaces are left out.", "known_error": "It usually reads low, and it failed its check on changes. For about 35 chalcogenide glasses and films at room temperature, it gave a median of about 0.75 of the measured value, and 0.6 to 1.15 for eight in ten. Most bulk selenides read about 0.7, as did Ge₂Sb₂Te₅, the best-measured film, while one laboratory's films and two Te-rich glasses mostly read high. It followed the changes among bulk Ge–Ga–Se glasses, but among like tellurides it did worse than assuming none. Other temperatures are unchecked, and many such glasses soften or crystallise below 600 K.", "at_300_k_w_per_m_k": 0.154, "along_x_y_and_z_at_300_k_w_per_m_k": [0.156, 0.151, 0.153], "by_temperature_w_per_m_k": {"100 K": 0.144, "150 K": 0.149, "200 K": 0.152, "250 K": 0.153, "300 K": 0.154, "400 K": 0.154, "500 K": 0.154, "600 K": 0.155}}, "run_times": ["r²SCAN+rVV10 relaxation, perturbation theory and Allen–Feldman sums in our DFT code (102 atoms): 3,161 s on 16 vCPUs (AMD EPYC)."]}